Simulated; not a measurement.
{"formula": "SrBPO5", "space_group": "P3_121", "property": "orbital make-up of the electronic states", "method": {"name": "r²SCAN, with Löwdin's projections of the states", "program": "our DFT code", "known_error": "In our tests on 61 crystals, our DFT code and VASP agreed within 0.05 eV on a centre and 1 point on a share nine times in ten, but another choice of orbitals often changes a share by 10 to 60% of itself, and typically moves a centre by 0.1 eV, or by 0.3 for an early metal's d and 0.7 for a metal's p."}, "notes": ["Our DFT code projects the states on free atoms' orbitals, made orthogonal by Löwdin's method, and our own script averages over energy, so counts and shares are approximate.", "A shell's centre is the mean energy of the middle 80% of its filled states, over all its element's atoms, and its marks are the means around their 10% and 90% points. Its count includes its share of the bonds, so a formally empty shell has one too.", "What a shell has below the lowest energy that is counted, as in the 2s bands of N, O and F, is left out, so its count can be short.", "Energies are from the valence-band top, and states are counted down to −12 eV. A shell may have gaps between its marks, so its centre is a mean and needn't be a level. Weight in a distant band can pull a mark far out, and the centre too.", "The shares of the highest filled and the lowest empty state are means over any states that are degenerate with them. Those within 0.3 eV can differ, since a flatter band nearby can outweigh that state.", "The empty d shell of Sr is projected on for the shares, and not for the counts.", "The d shell of Sr is wide enough to take in part of the neighbours' states, so its weight in the filled states can be too high.", "The remaining notes are on the crystal's structure and ground state.", "The gap in r²SCAN is typically 20 to 30% too narrow, by our tests."], "caution": "Some of these results are doubtful; see the notes after them.", "values": {"filled_shells": {"B 2p": {"electrons_per_atom": 1.1, "centre_eV": -6.49, "lower_mark_eV": -8.8, "upper_mark_eV": -3.1}, "P 3p": {"electrons_per_atom": 1.1, "centre_eV": -5.5, "lower_mark_eV": -8.7, "upper_mark_eV": -2.5}, "O 2p": {"electrons_per_atom": 5.0, "centre_eV": -3.3, "lower_mark_eV": -7.5, "upper_mark_eV": -0.9}}, "shares_within_0.3_eV_of_the_valence_band_top_percent": {"O 2p": 97, "Sr 4d": 1, "the rest": 1}, "shares_within_0.3_eV_of_the_conduction_band_bottom_percent": {"O 2p": 3, "Sr 4d": 2, "B 2p": 1, "P 3p": 1, "the rest": 93}, "shares_of_the_highest_filled_state_percent": {"O 2p": 98, "Sr 4d": 1, "the rest": 1}, "shares_of_the_lowest_empty_state_percent": {"Sr 4d": 2, "O 2p": 1, "the rest": 96}}, "structure": {"cell": {"a": 6.864, "c": 6.823}, "sites": [["Sr", "3a", 0.3936, 0, "1/3"], ["B", "3a", 0.9013, 0, "1/3"], ["P", "3b", 0.4048, 0, "5/6"], ["O", "3b", 0.9558, 0, "5/6"], ["O", "6c", 0.1382, 0.5869, 0.3118], ["O", "6c", 0.1499, 0.3373, 0.0387]], "relaxed_in": "r²SCAN", "starting_structure": "a measured one from the Crystallography Open Database"}, "ground_state": {"method": "r²SCAN", "program": "our DFT code", "energy_above_hull_meV_per_atom": 0, "magnetic_order": "none"}, "notes_on_the_results": {"notes": ["The rest of the states lies in shells that aren't named, such as most elements' outer s, or in no orbital, as between the atoms. At the conduction-band bottom it is so large that the named shells are a poor description. Most metals' empty p shells aren't projected on, so their neighbours' counts and shares take in part of that weight."]}, "run_times": {"this_property": ["Our DFT code, r²SCAN single point with density of states, 2 runs (24 atoms, 100 k-points, 800-point k-mesh for the density of states): 25 to 27 s each on 16 vCPUs (AMD EPYC).", "Of these, the runs added for the analysis of the shells used 6.7 vCPU-minutes.", "Of these, the runs added for the analysis of the band edges used 7.2 vCPU-minutes."]}}